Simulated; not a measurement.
{"formula": "Y4Si3S12", "space_group": "P2_1/c", "property": "relaxed structure and formation energy", "method": {"name": "r²SCAN", "program": "dft", "known_error": "On compounds other than oxides and halides in our tests, it missed measured formation enthalpies by 0.06 eV per atom and volumes by 1.6% on average. Its competing phases and elements may have used any of our builds. Put on one zero, their energies agreed within 0.13 meV per atom in nine of ten, but about one magnetic run in fifty ended in another state."}, "notes": ["A learned potential took the relaxation's first steps, and DFT finished it. No distortion of lower symmetry was looked for, except any that an order of spins or orbitals brings, so the crystal may be unstable against one.", "The hull is built from a list of measured and predicted phases of these elements, in the same method. Most of those were relaxed by a learned potential and then loosely by DFT, which in a few left the potential's cell as it was.", "In our tests the cohesive energies of 22 transition metals missed by 0.4 eV per atom on average, and a compound carries its elements' errors in proportion.", "A label such as Y1 counts that element's sites, in the structure's order.", "The formation energy is relative to hcp Y (ferromagnetic in r²SCAN, unlike the real metal; the moments lower that metal by about 40 meV per Y atom), diamond Si and orthorhombic S₈.", "The gap in r²SCAN is typically 20 to 30% too narrow, by our tests."], "values": {"formation_energy_eV_per_atom": -1.633, "energy_above_hull_meV_per_atom": 0, "cohesive_energy_eV_per_atom": 5.1, "band_gap_eV": 2.67, "gap_is_direct": false, "least_direct_gap_eV": 2.75, "density_g_per_cm3": 3.12, "volume_Å3_per_atom": 23.11, "magnetic_order": "none", "dimensions_of_bonding": 3, "is_polar": false, "nearest_neighbours_Å": {"Si–S": 2.07, "Y–S": 2.7}, "neighbours": {"Y1 and Y3": "8 S at 2.78 to 3.17 Å", "Y2": "8 S (7 at 2.76 to 2.97 and 1 at 3.43 Å)", "Y4": "7 S (6 at 2.70 to 2.87 and 1 at 3.34 Å)", "Si1, Si2 and Si3": "4 S at 2.07 to 2.15 Å [SiS₄ tetrahedron, angles 103 to 116°]", "S1, S2, S4, S8 and S10": "1 Si at 2.12 to 2.15 Å and 3 Y at 2.78 to 3.17 Å", "S3, S5, S6, S11 and S12": "1 Si at 2.07 to 2.11 Å and 2 Y at 2.70 to 2.88 Å", "S7 and S9": "1 Si at 2.12 to 2.14 Å and 3 Y (2 at 2.83 to 2.92 and 1 at 3.34 to 3.43 Å)"}, "shortest_distances_of_other_pairs_Å": {"Y–Si": 3.34}, "lowest_mixture_of_other_formulas": [{"formula": "Y2S3", "space_group": "Ia-3", "share_of_atoms": 0.526, "formation_energy_eV_per_atom": -2.408, "structure_is_by_analogy": true}, {"formula": "SiS2", "space_group": "Ibam", "share_of_atoms": 0.474, "formation_energy_eV_per_atom": -0.759, "structure_is_from": "the Materials Project"}], "energy_above_that_mixture_meV_per_atom": -6}, "measured": ["Measured on Y4Si3S12 (trigonal, R3c): band gap 2.5 eV.", "Measured on Y4Si3S12 (trigonal, R3c): density 3.5 g/cm³ (X-ray density)."], "structure": {"cell": {"a": 9.898, "b": 11.045, "c": 17.18, "beta": 110.77}, "sites": [["Y", "4e", 0.0163, 0.0179, 0.1253], ["Y", "4e", 0.1055, 0.6256, 0.1338], ["Y", "4e", 0.3153, 0.6502, 0.9411], ["Y", "4e", 0.4694, 0.2384, 0.2897], ["Si", "4e", 0.0248, 0.2154, 0.7331], ["Si", "4e", 0.2577, 0.6191, 0.5599], ["Si", "4e", 0.3992, 0.0509, 0.6187], ["S", "4e", 0.0654, 0.5432, 0.8139], ["S", "4e", 0.0976, 0.7418, 0.487], ["S", "4e", 0.1051, 0.2115, 0.8637], ["S", "4e", 0.1573, 0.6647, 0.3134], ["S", "4e", 0.1833, 0.0554, 0.0264], ["S", "4e", 0.188, 0.22, 0.1918], ["S", "4e", 0.1931, 0.0238, 0.5262], ["S", "4e", 0.2653, 0.6525, 0.6838], ["S", "4e", 0.382, 0.5239, 0.2295], ["S", "4e", 0.4463, 0.0641, 0.4062], ["S", "4e", 0.4587, 0.6571, 0.5527], ["S", "4e", 0.4784, 0.2276, 0.628]], "relaxed_in": "r²SCAN", "before_relaxation": {"source": "a guess, made by putting other elements into another crystal's structure, and relaxing or resizing it with learned potentials", "space_group": "P2_1/c", "cell": {"a": 9.897, "b": 11.03, "c": 17.218, "beta": 111.14}, "sites": [["Y", "4e", 0.0158, 0.0182, 0.1254], ["Y", "4e", 0.1016, 0.6247, 0.1319], ["Y", "4e", 0.316, 0.6502, 0.9416], ["Y", "4e", 0.4698, 0.2374, 0.2892], ["Si", "4e", 0.0244, 0.2156, 0.7337], ["Si", "4e", 0.2585, 0.6195, 0.5601], ["Si", "4e", 0.397, 0.0526, 0.6177], ["S", "4e", 0.0665, 0.543, 0.8128], ["S", "4e", 0.0981, 0.7425, 0.4864], ["S", "4e", 0.1071, 0.2112, 0.8643], ["S", "4e", 0.1578, 0.6642, 0.3131], ["S", "4e", 0.1831, 0.0551, 0.0273], ["S", "4e", 0.187, 0.2206, 0.1916], ["S", "4e", 0.19, 0.0255, 0.5243], ["S", "4e", 0.2644, 0.654, 0.6834], ["S", "4e", 0.3798, 0.5224, 0.2282], ["S", "4e", 0.4483, 0.0635, 0.4064], ["S", "4e", 0.4605, 0.656, 0.5538], ["S", "4e", 0.4763, 0.2293, 0.6273]]}}, "notes_on_the_results": {"notes": ["Through its 7 to 8 S, each Y shares edges with 2 to 6 Y and 3 to 4 Si, and corners with 3 to 7 Y and 0 to 2 Si. Through its 4 S, Si1 shares edges with 4 Y, and corners with 2 Y. Through its 4 S, Si2 shares edges with 5 Y. Through its 4 S, Si3 shares edges with 5 Y, and a corner with 1 Y.", "The Y₂S₃ in the mixture lies 9 meV per atom below a measured form, which is in space group P2_1/m (COD 4030479).", "Learned potentials relaxed some other structures of this formula and put them higher, and DFT didn't calculate them, so one may still be lower. The nearest is in space group R3c, and is estimated to lie about 15 meV per atom higher.", "The relaxed crystal is itself among the listed phases, one built by analogy with a form of Gd₄Si₃S₁₂.", "No moments survive from a start with parallel spins.", "The band gap is indirect, from the zone-boundary point k = (0, 0.5, 0) to Γ. At their nearest, the two edges' k-points lie 0.28 Å⁻¹ apart. The least direct gap lies at Γ. Here k is in the reciprocal axes of the conventional cell."]}, "run_times": {"relaxation_and_ground_state": ["The learned potential PET-MAD, first guess at the structure, which DFT may not use (76 atoms): 21 s on 4 vCPUs (AMD EPYC).", "r²SCAN single point, 2 runs (76 atoms): 48 s (6 k-points, spin-polarised) and 66 s (24 k-points) on 16 vCPUs (Intel Xeon).", "r²SCAN relaxation (76 atoms, 6 k-points, 6 steps): 39 s on 16 vCPUs (Intel Xeon).", "r²SCAN single point with band energies, 2 runs (76 atoms, 6 k-points): 75 s (bands at 27 k-points) and 2.0 min (bands at 47 k-points) on 16 vCPUs (Intel Xeon).", "Together these used 95 vCPU-minutes."]}}